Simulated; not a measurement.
{"formula": "BiGaRuO6", "space_group": "P4_2nm", "property": "Mössbauer parameters", "of": {"nucleus": "99Ru"}, "method": {"name": "r²SCAN", "program": "dft", "known_error": "In our tests its isomer shifts missed 11 measured ones by 0.06 mm/s on average, of a range of 1.9."}, "notes": ["The parameters are for atoms at rest. Velocities are for the γ ray of 89.4 keV. The coupling is eQVzz, for the excited level's tabulated quadrupole moment Q of +231 mb (Stone, IAEA, INDC(NDS)-0833, 2021).", "The hyperfine field rests on the calculated magnetic order, leaves out its orbital and dipolar parts, which can be as large, and isn't given as a value. In our tests on two oxides, with parallel spins, it was 0.9 and 2.9 times the measured one.", "The isomer shift is against Ru metal, from the density at the nucleus by a straight line that is fitted to the measured shifts of 11 sites. Four of those are complex ions, which we calculated in salts of our own choice. We haven't compared this nucleus's calculated couplings with measured ones.", "Spin–orbit coupling is left out, which can move the gradients at and beside Bi. In our tests it moved some heavy elements' by next to nothing, and Bi's in Bi₂Se₃ by over half.", "The gradients are those of the magnetic state, whose order, uneven filling of the orbitals or slight distortion can give a site a gradient or an asymmetry that the structure's symmetry forbids.", "The gradient at Ru depends on how its open d shell is filled, which spin–orbit coupling, left out here, can change. In our tests on four salts of Fe with nearly degenerate d orbitals, the splittings were mostly 1.6 to 3 times too large.", "The remaining notes are on the crystal's structure and ground state.", "The magnetic orders were compared without spin–orbit coupling, which is strong on Ru, and can change which is lowest.", "r²SCAN can choose the wrong magnetic order, or give one to a crystal that really has none."], "caution": "The crystal's structure or ground state is in some doubt; see the notes after the results.", "values": {"sites": {"Ru": {"isomer_shift_mm_per_s": -0.13, "quadrupole_coupling_mm_per_s": 1.04, "Vzz_1e21_V_per_m2": 13.4, "asymmetry": 0.03, "Vzz_axis": "at right angles to c (towards a neighbouring O)", "contact_hyperfine_field_T": null}}}, "structure": {"cell": {"a": 4.68, "c": 9.48}, "sites": [["Bi", "2a", 0, 0, 0], ["Ga", "2a", 0, 0, 0.3314], ["Ru", "2a", 0, 0, 0.6664], ["O", "4c", 0.1785, 0.1785, 0.498], ["O", "4c", 0.1974, 0.1974, 0.8185], ["O", "4c", 0.2023, 0.2023, 0.1757]], "relaxed_in": "r²SCAN", "starting_structure": "a calculated one from the Alexandria database"}, "ground_state": {"method": "r²SCAN", "program": "dft", "energy_above_hull_meV_per_atom": 42, "magnetic_order": "antiferromagnetic"}, "notes_on_the_results": {"notes": ["At Ru the calculation gives a contact hyperfine field of size 37.0 T.", "By Löwdin's projections, Ru's d orbitals hold 6.07 electrons, and dxy + dx²−y² − (dxz + dyz)/2 − dz² is +0.38, with z along the axis of Vzz. These counts move charge from anions to cations, so they compare only between sites with like neighbours, and to about 0.03 electron. A positive imbalance makes Vzz more positive, but uneven p orbitals, which aren't counted, often outweigh it.", "The remaining notes are on the crystal's structure and ground state.", "The ground state's band edges weren't searched for again with spin–orbit coupling, so its gap with that may be too wide.", "Without a U, the gap in r²SCAN of a compound with moments on an open d shell can be several times too narrow."]}, "run_times": {"this_property": ["r²SCAN single point with electric field gradients (36 atoms, 256 k-points, spin-polarised): 63 s on 16 vCPUs (AMD EPYC).", "r²SCAN single point (36 atoms, 256 k-points, spin-polarised): 78 s on 16 vCPUs (AMD EPYC).", "Together these used 38 vCPU-minutes."]}}